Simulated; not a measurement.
{"formula": "Nb3VTe6", "space_group": "P6_322", "property": "relaxed structure and formation energy", "method": {"name": "r²SCAN+rVV10", "program": "dft"}, "notes": ["A learned potential took the relaxation's first steps, and DFT finished it. No distortion of lower symmetry was looked for, except any that an order of spins or orbitals brings, so the crystal may be unstable against one.", "The values with spin–orbit coupling rest on a further run, with no atom moved and the spins started along c. All the others leave it out.", "The hull is built from a list of measured and predicted phases of these elements, in the same method. Most of those were relaxed by a learned potential and then loosely by DFT, which in a few left the potential's cell as it was.", "In our tests the cohesive energies of 22 transition metals missed by 0.4 eV per atom on average, and a compound carries its elements' errors in proportion.", "The states at the Fermi level are averaged over about 0.1 eV.", "A label such as Nb1 counts that element's sites, in the structure's order.", "The formation energy is relative to bcc Nb, bcc V and trigonal Te.", "Our list of phases has no other structure of this formula, so none was compared.", "r²SCAN+rVV10 can give a metal moments that are too large, or that the real one lacks, and can choose the wrong order."], "structure": {"cell": {"a": 6.49, "c": 13.537}, "sites": [["Nb", "2a", 0, 0, 0], ["Nb", "4f", "1/3", "2/3", 0.0021], ["V", "2c", "1/3", "2/3", 0.25], ["Te", "12i", 0.007, 0.3341, 0.8688]], "relaxed_in": "r²SCAN+rVV10", "before_relaxation": {"source": "a guess, made by putting other elements into another crystal's structure, and relaxing or resizing it with learned potentials", "space_group": "P6_322", "cell": {"a": 6.52, "c": 13.705}, "sites": [["Nb", "2a", 0, 0, 0], ["Nb", "4f", "1/3", "2/3", 0.002], ["V", "2c", "1/3", "2/3", 0.25], ["Te", "12i", 0.0065, 0.3342, 0.8698]]}}, "values": {"formation_energy_eV_per_atom": -0.596, "energy_above_hull_meV_per_atom": 0, "cohesive_energy_eV_per_atom": 4.62, "band_gap_eV": 0.0, "states_at_fermi_level_per_eV_per_atom": 0.13, "unenhanced_sommerfeld_coefficient_mJ_per_K2_per_mol_of_atoms": 0.3, "density_g_per_cm3": 7.37, "volume_Å3_per_atom": 24.69, "magnetic_order": "ferromagnetic", "kind_of_order_is_decided_in_this_method": true, "net_moment_μB_per_formula_unit": 2.07, "formation_energy_with_spin_orbit_eV_per_atom": -0.588, "band_gap_with_spin_orbit_eV": 0.0, "states_at_fermi_level_with_spin_orbit_per_eV_per_atom": 0.15, "dimensions_of_bonding": 3, "is_polar": false, "nearest_neighbours_Å": {"V–Te": 2.73, "Nb–Te": 2.79}, "neighbours": {"Nb1": "6 Te at 2.79 Å [NbTe₆ trigonal prism]", "Nb2": "6 Te (3 at 2.80 and 3 at 2.81 Å) and 1 V at 3.36 Å [NbTe₆ trigonal prism]", "V": "6 Te at 2.73 Å and 2 Nb at 3.36 Å [VTe₆ octahedron]", "Te": "1 V at 2.73 Å and 3 Nb (1 at 2.79, 1 at 2.80 and 1 at 2.81 Å)"}, "shortest_distances_of_other_pairs_Å": {"Nb–Nb": 3.75}, "lowest_mixture_of_other_formulas": [{"formula": "Nb4VTe8", "space_group": "P6_3/mmc", "share_of_atoms": 0.78, "formation_energy_eV_per_atom": -0.596, "structure_is_by_analogy": true}, {"formula": "Nb3Te4", "space_group": "P6_3/m", "share_of_atoms": 0.14, "formation_energy_eV_per_atom": -0.561, "structure_is_from": "the Materials Project"}, {"formula": "VTe", "space_group": "P6_3/mmc", "share_of_atoms": 0.08, "formation_energy_eV_per_atom": -0.633, "structure_is_from": "the Materials Project"}], "energy_above_that_mixture_meV_per_atom": -2}, "notes_on_the_results": {"notes": ["Through its 6 Te, Nb1 shares edges with 6 Nb, and corners with 6 V. Through its 6 Te, Nb2 shares a face with 1 V, edges with 6 Nb, and corners with 3 V. Through its 6 Te, V shares faces with 2 Nb, and corners with 12 Nb.", "The relaxed crystal is itself among the listed phases, one built by analogy with a form of Nb₃VSe₆.", "It has no gap, as the valence and conduction bands overlap, by at least 0.39 eV.", "With spin–orbit coupling it has no gap, as the valence and conduction bands, of both spins together, overlap by at least 0.32 eV. Without it there is none, as they overlap by at least 0.38 eV. The two overlaps come from different k-points, so a change in them needn't all be the coupling's."], "on_the_method": {"known_error": "On compounds with a large volume per atom in our tests, it missed measured formation enthalpies by 0.06 eV per atom and volumes by 1.7% on average. Its competing phases and elements may have used any of our builds. Put on one zero, their energies agreed within 0.13 meV per atom in nine of ten, but about one magnetic run in fifty ended in another state."}}, "run_times": {"relaxation_and_ground_state": ["The learned potential PET-OMat, first guess at the structure, which DFT may not use (20 atoms): 7 s on 4 vCPUs (Intel Xeon).", "r²SCAN+rVV10 single point, 2 runs (20 atoms): 37 s (108 k-points, light settings) and 57 s (32 k-points, spin-polarised) on 4 vCPUs (Intel Xeon).", "r²SCAN+rVV10 single point, 9 runs (spin-polarised): from 12 s (20 atoms, 108 k-points, light settings) to 2.1 min (40 atoms, 72 k-points, light settings) on 16 vCPUs, summing to 7.6 min.", "r²SCAN+rVV10 relaxation (20 atoms, 108 k-points, spin-polarised, 5 steps): 65 s on 16 vCPUs (Intel Xeon).", "r²SCAN+rVV10 single point with band energies, 3 runs (20 atoms, 256 k-points, spin-polarised): from 37 s (bands at 8 k-points) to 1.9 min (bands at 60 k-points) on 16 vCPUs, summing to 3.5 min.", "r²SCAN+rVV10 single point with density of states (20 atoms, 75 k-points, 600-point k-mesh for the density of states, spin-polarised): 46 s on 16 vCPUs (AMD EPYC).", "r²SCAN+rVV10+SOC single point with density of states (20 atoms, 75 k-points, 600-point k-mesh for the density of states): 89 s on 16 vCPUs (AMD EPYC).", "r²SCAN+rVV10+SOC single point with band energies (20 atoms, 75 k-points, bands at 13 k-points): 51 s on 16 vCPUs (AMD EPYC).", "Together these used 4.2 vCPU-hours."]}}